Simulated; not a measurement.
{"formula": "K2O", "space_group": "Fm-3m", "property": "relaxed structure and ground state", "method": {"name": "PBE", "program": "dft", "in_general": "The crystal is relaxed with density functional theory in a plane-wave PAW code, using PBE, a GGA functional, with spin. DFT starts from a learned potential's guess (PET-MAD or PET-OMat) where that lies near the starting structure, and from the starting structure too where the guess goes far. A few collinear magnetic orders are tried wherever a moment survives, and the relaxation keeps the starting symmetry unless such an order lowers it. All this is at 0 K, for perfectly ordered crystals, without zero-point energy, spin–orbit coupling, a Hubbard U or long-range dispersion forces."}, "values": {"volume_Å3_per_atom": 22.67, "density_g_per_cm3": 2.3, "formation_energy_eV_per_atom": -1.012, "band_gap_eV": 1.72, "least_direct_gap_eV": 2.16, "magnetic_order": "none"}, "structure": {"cell": {"a": 6.479}, "sites": [["K", "8c", 0.25, 0.25, 0.25], ["O", "4a", 0, 0, 0]], "relaxed_in": "PBE", "starting_structure": "a measured one from the Crystallography Open Database", "before_relaxation": {"space_group": "Fm-3m", "cell": {"a": 6.436}, "sites": [["K", "8c", 0.25, 0.25, 0.25], ["O", "4a", 0, 0, 0]]}}, "measured": ["Measured at an unlisted temperature: a = 6.436 Å (Zintl et al., Zeitschrift für Elektrochemie und angewandte physikalische Chemie 40, 588, 1934; COD 1010878). Cells that old were often given in kX units, and so may be 0.2% too short. The relaxed volume is 2.0% larger."], "notes_on_the_results": {"notes": ["Relaxed K₂O: space group Fm-3m, 3 atoms in the primitive cell, 22.67 Å³ per atom, 2.30 g/cm³", "Neighbours: K has 4 O at 2.81 Å [KO₄ tetrahedron]. O has 8 K at 2.81 Å [OK₈ cube]. The shortest K–K distance is 3.24 Å.", "Formation energy: −1.012 eV per atom, from bcc K (space group Im-3m) and O₂ molecules.", "Magnetism: no moments survive from a start with parallel spins.", "Band gap (PBE): 1.72 eV, indirect, from X to Γ. The least direct gap is 2.16 eV, at Γ."]}, "run_times": {"this_calculation": ["PBE single point, 2 runs (3 atoms): 5 s (5×5×5 k-mesh, spin-polarised) and 5 s (8×8×8 k-mesh) on 4 vCPUs.", "PBE relaxation (3 atoms, 5×5×5 k-mesh, 5 steps): 6 s on 4 vCPUs (AMD EPYC).", "PBE single point with band energies, 3 runs (3 atoms, 5×5×5 k-mesh): from 4 s (bands at 47 k-points) to 4 s (bands at 15 k-points) on 4 vCPUs, summing to 12 s.", "Together these used 1.9 vCPU-minutes."]}}